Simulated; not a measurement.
{"formula": "Sr6SbAs2I3", "space_group": "C2/m", "property": "Bader charges", "method": {"name": "r²SCAN+rVV10, with Bader's analysis of the density", "program": "our DFT code", "known_error": "In our tests on over 100 crystals, our DFT code's and VASP's mean charges of an element differed by 0.01 e in the median, and by about 0.3 e at most, in perchlorates, where our DFT code's match a calculation with all the electrons."}, "notes": ["A Bader charge is not an oxidation state: in a salt it's usually smaller, and in an alloy it also counts how the atoms share the space.", "Our own script averages the atoms' charges, and gives any maximum of the density on a bond between two like atoms of a non-metal or metalloid to those atoms.", "The values leave out spin–orbit coupling.", "The remaining notes are on the crystal's structure and ground state.", "The gap in r²SCAN+rVV10 is typically 20 to 30% too narrow, by our tests.", "With spin–orbit coupling a gap in r²SCAN+rVV10 is usually too narrow, so it needn't be nearer the real one than the gap without."], "values": {"mean_charges_e": {"Sr": 1.44, "Sb": -1.99, "As": -2.03, "I": -0.87}, "mean_basin_volumes_Å3": {"Sr": 21.4, "Sb": 55.8, "As": 47.4, "I": 54.0}}, "structure": {"cell": {"a": 8.087, "b": 14.005, "c": 8.236, "beta": 109.11}, "sites": [["Sr", "4i", 0.2782, 0, 0.7963], ["Sr", "8j", 0.2411, 0.1731, 0.2039], ["Sb", "2a", 0, 0, 0], ["As", "4g", 0, 0.3333, 0], ["I", "2d", 0, 0.5, 0.5], ["I", "4h", 0, 0.1653, 0.5]], "relaxed_in": "r²SCAN+rVV10", "starting_structure": "a calculated one from the Alexandria database"}, "ground_state": {"method": "r²SCAN+rVV10", "program": "our DFT code", "energy_above_hull_meV_per_atom": 7, "magnetic_order": "none"}, "run_times": {"this_property": ["Our DFT code, r²SCAN+rVV10 single point with Bader charges (12 atoms, 100 k-points): 9 s on 16 vCPUs (AMD EPYC)."]}}